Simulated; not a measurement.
{"what": "The passage of one Sr atom through monolayer 1H-WS₂ with no defect.", "series": ["Metals through monolayer 1H-WS₂ with no defect (the metal changes)", "Sr through openings in monolayer 1H-WS₂ (the opening changes)", "Sr through sheets with no defect (the sheet changes)"], "method": "Plane-wave PAW DFT in our DFT code, with a smooth cutoff about 330 eV, Gaussian smearing of 0.01 eV, a dipole correction and a search for lower electronic states at each minimum and top. Structures, and every value that names no other method, are from r²SCAN+rVV10 on Γ alone, at its own lattice constant. The values of HSE06+rVV10, rev-vdW-DF2, RPBE are single points at those structures, and not their own minima or saddles. HSE06's rVV10 has our DFT code's own fitted damping. RPBE has no dispersion. Each value under energies includes the change that r²SCAN+rVV10 gave on a Γ-centred 3×3 k-mesh. The periodic cell is neutral, with one guest, and the sheet free-standing, with no substrate, metal film or field. Energies are static, with no zero-point or thermal terms, and with collinear spin and no spin–orbit coupling.", "search": "The learned potential PET-MAD-S 1.6 proposed the structures: it dropped the atom on up to ten spots of each face (or of one, where they're alike) and put it at 16 random places in the sheet, all within 2.4 Å of the cell's middle, and relaxed 10 ways through, of which 3 had their minima relaxed in DFT. The minima and tops given here were then relaxed in r²SCAN+rVV10, with every atom free and the cell fixed, the tops by a climbing elastic band. The atom was also dropped on any of the usual sites that those lacked in r²SCAN+rVV10 itself. The path is the lowest over all those hops, which may be joined through copies by symmetry. Hops that looked far lower than the highest weren't climbed. No path was tried on which the atom stays behind in place of one of the sheet's, so a lower route may exist. The landings and the path were chosen on the coarser k-mesh. In choosing the deepest minimum, one more within 0.15 eV of the lowest was also compared on the finer one.", "lab_check": "The barriers are unchecked, as we found no measured one for a metal's passage through a known opening. Against related measurements, mostly on supported sheets or bulk crystals, r²SCAN+rVV10 missed two of our marks. Taking a top under the free atom's energy plus 0.3 eV as passable, it gave 4 of 5 reported outcomes (3 of them inferred with DFT's help), but not the only one that was blocked, Au at bilayer silica. For K on graphene it gave a binding 46% (0.46 eV) stronger, and a height just over 7% lower, than those on graphite, against marks of 25% and 7%. It met our marks on 6 bond lengths in graphene's holes (1.2% off on average; 4 are EXAFS fits of N-doped carbon powders) and on adatoms' sites and magnetism (5 of 6 right, but not Co's site).", "known_errors": "The search can miss a lower path or minimum. A second one, with other random starts and twice the effort, moved 5 of 58 random cases' barriers by over 0.1 eV: one down by 0.4 eV (53%), and four up by 8 to 14%. Another learned potential led DFT to a barrier over 0.1 eV lower in 2 of 27 (by 4 to 5%), and to such a deeper minimum in 1 of 28 (by 7% of its binding). Cells about twice as large moved 10 barriers by 0.05 eV on average (1.5% of their mean, but 45% of the smallest), and their binding energies by up to 7%, though the cases that depend most on the k-mesh weren't among them. In 4 cases VASP, on the same structures, differed by up to 0.02 eV in the barrier (at most 8%) and up to 0.13 eV in the binding energy (29% of that one).", "definitions": "A minimum counts if the guest has pulled none of the sheet's atoms from its place, or else only where no other was found. A landing is the lowest such one that an atom dropped from that side relaxed into, which can lie within the sheet, or at which the proposed paths stopped at over 2.1 Å from the middle on that side, if the way from there has the same top. A barrier is the path's top over that landing, so it leaves out the energy to get away again afterwards. The binding energy is the free atom's and the empty sheet's, less that of the deepest minimum that counts, which needn't lie on the path. A height is over the sheet's middle plane, as that lies about the atom. The solid metal is fcc Sr.", "empty_sheet": {"cell": "W27S54", "unstrained_lattice_constant_A": 3.17, "faces_are_alike": true, "widest_straight_channel_radius_to_the_nuclei_A": 1.83, "cell_moment_muB": {"r²SCAN+rVV10": 0.0, "HSE06+rVV10": 0.0, "rev-vdW-DF2": 0.0, "RPBE": 0.0}, "highest_filled_and_lowest_empty_level_from_the_upper_vacuum_eV": {"r²SCAN+rVV10": [-5.95, -3.98], "HSE06+rVV10": [-6.19, -3.83]}}, "free_atom_moment_muB": {"r²SCAN+rVV10": 0.0, "HSE06+rVV10": 0.0, "rev-vdW-DF2": 0.0, "RPBE": 0.0}, "outcome": "In r²SCAN+rVV10 the cell's moment is 2 μB at the upper landing and 0 at the top, so the barrier assumes that the spin changes freely on the way.", "energies": {"barrier_from_above_eV": {"r²SCAN+rVV10": 8.24, "HSE06+rVV10": 8.83, "rev-vdW-DF2": 7.84, "RPBE": 7.47}, "binding_energy_eV": {"r²SCAN+rVV10": 1.25, "HSE06+rVV10": 1.04, "rev-vdW-DF2": 0.85, "RPBE": 0.23}, "top_over_the_free_atom_eV": {"r²SCAN+rVV10": 6.99, "HSE06+rVV10": 7.79, "rev-vdW-DF2": 6.98, "RPBE": 7.23}, "deepest_minimum_over_the_solid_metal_eV": {"r²SCAN+rVV10": 0.72}, "top_over_the_solid_metal_eV": {"r²SCAN+rVV10": 8.97}}, "agreement": {"barrier_from_above": "The 4 functionals span 1.36 eV (17% of r²SCAN+rVV10's value), and agree on the sign.", "binding_energy": "The 4 functionals span 1.02 eV (82% of r²SCAN+rVV10's value), and agree on the sign.", "top_over_the_free_atom": "The 4 functionals span 0.81 eV (12% of r²SCAN+rVV10's value), and agree on the sign."}, "rates": {"about": "log₁₀ of the passages a second of an atom at the upper landing, by Arrhenius's law with an assumed, and not calculated, attempt frequency of 10¹³ per second. It leaves out getting away on the far side, and the atom's leaving by easier ways.", "at_100_C": {"r²SCAN+rVV10": -98.3, "HSE06+rVV10": -106.3, "rev-vdW-DF2": -92.9, "RPBE": -87.9, "spread_in_decades": 18.4}, "at_400_C": {"r²SCAN+rVV10": -48.7, "HSE06+rVV10": -53.1, "rev-vdW-DF2": -45.7, "RPBE": -42.9, "spread_in_decades": 10.2}}, "landing_from_above": {"height_A": 3.84, "nearest_neighbours_A": {"S": [2.96, 2.96, 2.96]}, "guest_hirshfeld_moment_muB": 0.68, "guest_bader_charge_e": 1.08, "largest_move_of_a_sheet_atom_A": 0.04, "cell_moment_muB": {"r²SCAN+rVV10": 2.0, "HSE06+rVV10": 2.0, "rev-vdW-DF2": 0.0, "RPBE": 0.0}, "about_the_moments": "On the finer k-mesh r²SCAN+rVV10 gives the cell 0.44 μB, so these moments, and the splitting of any levels, come partly from the coarser one.", "highest_filled_and_lowest_empty_level_from_the_upper_vacuum_eV": {"r²SCAN+rVV10": [-3.48, -3.42], "HSE06+rVV10": [-3.54, -3.3]}}, "top_of_the_path": {"height_A": -0.4, "nearest_neighbours_A": {"S": [2.61, 2.61, 2.62, 2.83, 2.95], "W": [2.99, 3.18, 3.2, 3.24, 3.31, 3.4, 3.42]}, "guest_hirshfeld_moment_muB": 0.02, "guest_bader_charge_e": 1.26, "sheet_bonds_opened": ["S–W from 2.41 to 5.01 Å", "S–W from 2.41 to 3.17 Å", "S–W from 2.41 to 4.12 Å", "S–W from 2.41 to 5.43 Å", "S–W from 2.41 to 4.61 Å", "S–W from 2.41 to 4.14 Å", "S–W from 2.41 to 4.03 Å"], "sheet_bonds_made": ["S–W from 3.98 to 2.56 Å"], "largest_move_of_a_sheet_atom_A": 2.7, "cell_moment_muB": {"r²SCAN+rVV10": 0.0, "HSE06+rVV10": 0.0, "rev-vdW-DF2": 0.0, "RPBE": 0.0}, "highest_filled_and_lowest_empty_level_from_the_upper_vacuum_eV": {"r²SCAN+rVV10": [-5.6, -5.17], "HSE06+rVV10": [-5.85, -5.05]}, "energy_of_bending_the_sheet_alone_eV": 11.64}, "path": {"about": "From above to below, in r²SCAN+rVV10, without the finer mesh. Energies count from the landing from above, and the images' include the smearing's entropy.", "steps": [{"minimum_eV": 0.0, "height_A": 3.84, "nearest_neighbours_A": {"S": [2.96, 2.96, 2.96]}}, {"hop": "climbed", "top_eV": 8.32, "images_height_A": [3.84, 3.39, 3.36, 3.61, 3.08, 1.2, -0.4, -3.66, -3.84], "images_eV": [0.01, 1.78, 5.59, 3.54, 6.56, 7.15, 8.32, 3.61, 0.01], "images_cell_moment_muB": [0.0, 0.0, 0.0, 0.0, 0.0, 0.0, 0.0, 0.0, 0.0], "its_dips_relaxed": [{"minimum_eV": 0.0, "height_A": 3.84, "nearest_neighbours_A": {"S": [2.96, 2.96, 2.96]}}]}, {"minimum_eV": 0.0, "height_A": -3.84, "nearest_neighbours_A": {"S": [2.96, 2.96, 2.96]}}], "higher_paths_tops_eV": [9.29, 9.81]}, "structures": {"about": "Cartesian positions in Å, from r²SCAN+rVV10, of the guest and of 24 of the sheet's atoms about its way.", "cell": [[14.265, 8.236, 0.0], [-14.265, 8.236, 0.0], [0.0, 0.0, 17.0]], "empty": ["W 4.76 -0.92 0.00", "W 3.17 1.83 0.00", "S 4.76 0.92 1.56", "S 4.76 0.92 -1.56", "W 0.00 1.83 0.00", "S 1.59 0.92 1.56", "S 1.59 0.92 -1.56", "S 0.00 3.66 1.56", "S 0.00 3.66 -1.56", "W 0.00 -3.66 0.00", "S 1.58 -4.58 1.56", "S 1.58 -4.58 -1.56", "W -1.58 -0.92 0.00", "S 0.00 -1.83 1.56", "S 0.00 -1.83 -1.56", "W 3.17 -3.66 0.00", "W 1.59 -0.92 0.00", "S 3.17 -1.83 1.56", "S 3.17 -1.83 -1.56", "S -3.17 -1.83 1.56", "S -3.17 -1.83 -1.56", "W -3.17 1.83 0.00", "S -1.58 0.92 1.56", "S -1.58 0.92 -1.56"], "landing_from_above": ["Sr 1.58 -0.91 3.86", "W 4.77 -0.90 0.01", "W 3.19 1.84 0.01", "S 4.77 0.92 1.57", "S 4.76 0.92 -1.56", "W -0.02 1.84 0.01", "S 1.59 0.95 1.57", "S 1.59 0.91 -1.54", "S -0.01 3.67 1.56", "S 0.00 3.66 -1.56", "W 0.00 -3.68 0.01", "S 1.58 -4.59 1.57", "S 1.59 -4.58 -1.56", "W -1.60 -0.90 0.01", "S -0.03 -1.85 1.57", "S 0.00 -1.83 -1.54", "W 3.17 -3.68 0.01", "W 1.59 -0.92 0.03", "S 3.20 -1.85 1.57", "S 3.17 -1.83 -1.54", "S -3.18 -1.83 1.56", "S -3.17 -1.82 -1.56", "W -3.18 1.84 0.00", "S -1.60 0.92 1.57", "S -1.59 0.92 -1.56"], "top_of_the_path": ["Sr 1.48 -0.75 -0.43", "W 4.77 -0.86 -0.10", "W 3.20 1.99 -0.23", "S 4.79 1.06 1.38", "S 4.81 0.96 -1.69", "W -0.01 2.06 -0.38", "S 2.50 -0.03 2.11", "S 1.60 1.38 -1.95", "S 0.04 3.66 1.38", "S -0.08 3.91 -1.78", "W -0.09 -3.73 -0.04", "S 1.53 -4.61 1.56", "S 1.59 -4.55 -1.56", "W -1.71 -0.93 -0.16", "S -0.20 -1.99 1.65", "S -0.35 -2.04 -1.78", "W 3.20 -3.67 0.00", "W 2.12 -2.19 2.11", "S 2.75 -2.85 4.03", "S 3.41 -1.96 -1.70", "S -3.21 -1.79 1.50", "S -3.32 -1.83 -1.64", "W -3.15 1.86 -0.09", "S -1.38 0.96 1.32", "S -1.65 0.93 -1.75"]}, "run_times": ["relaxation with r²SCAN+rVV10 in our DFT code (3 atoms): 5 s on 8 vCPUs (AMD EPYC).", "starting structures, relaxed by the learned potential PET-MAD-S 1.6 (81 atoms): 47 s on 4 vCPUs (AMD EPYC).", "r²SCAN+rVV10 relaxations in our DFT code, with searches for lower electronic states, 7 runs (81 to 82 atoms): 54 to 1,958 s each on 16 vCPUs (AMD EPYC, Intel Xeon).", "a search for resting places and paths, by the learned potential PET-MAD-S 1.6 (82 atoms): 2,370 s on 8 vCPUs (AMD EPYC).", "r²SCAN+rVV10 climbing elastic band in our DFT code, with a search for lower electronic states at its top, 3 runs (82 atoms): 914 to 2,088 s each on 16 vCPUs (AMD EPYC).", "single points in our DFT code, with searches for lower electronic states, by r²SCAN+rVV10, rev-vdW-DF2, RPBE, 5 runs (1 to 82 atoms): 48 to 2,293 s each on 16 vCPUs (AMD EPYC, AMD EPYC 9755).", "HSE06+rVV10 single point in our DFT code, started from r²SCAN+rVV10's, with searches for lower electronic states, 4 runs (1 to 82 atoms): 14 to 62 s each on one H200.", "single points in our DFT code, with searches for lower electronic states, by r²SCAN+rVV10 (81 atoms): 144 s on 16 vCPUs (AMD EPYC).", "r²SCAN+rVV10 relaxation of the solid metal in our DFT code (1 atoms): 120 s on 8 vCPUs (AMD EPYC)."]}